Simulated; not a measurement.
{"film": "amorphous InGaZnO₄ of low density (4.75 g/cm³)", "defect": "two H in an oxygen vacancy", "method": "Plane-wave PAW DFT in VASP 6.6.1, with the potentials In_d, Ga_d_GW, Zn, O and H, at 450 eV, in a periodic amorphous cell of about 72 metal atoms, made self-consistent at the one k-point (¼, ¼, ¼). Each run begins with a rough one in PBEsol, which in a charged cell gives a BRMIX warning, as it starts from neutral atoms. Every run is a single point at a structure that r²SCAN relaxed in our DFT code, in a cell that a learned potential had quenched. A defect's structure is a minimum from a search about one site. It needn't be the lowest there, nor its charge the stable one. The cell has one defect for about 100 O, and a uniform background cancels any charge. Its O are matched to the perfect film's by the least movement, which also names any vacant site, and a distance from the defect is from the nearest of that site and its H. r²SCAN and LAK are meta-GGAs, and HSE06 is a screened hybrid. A shift is a core electron's binding energy, as XPS sees it, less its element's mean in the perfect cell. An initial-state shift has no hole, and is that of the depth of r²SCAN's 1s level, for the metals too. A shift with the hole comes from the cost in total energy of taking an electron from one atom's O 1s, In 3d, Ga 2p or Zn 2p shell and out of the cell, while the valence electrons relax, without spin, and the atoms and the other core electrons are held. That cost less the 1s level's depth is set against its mean over eight O, or two atoms of that metal, drawn at random from the perfect cell, and the difference is added to the initial-state shift. A defect's cell is aligned with the perfect one on the levels of the half of the atoms that lie furthest from the defect. The atoms described are any hydroxyl's O, the nearest metal to any H on metal and, where electrons are trapped, the nearby metal or pair of metals whose spheres gain most s electrons in r²SCAN. Beside an H, those must also match the metals that hold the electrons in our DFT code. If that leaves no O or no metal, the most changed one is added, which is that within 4 Å whose 1s level the defect moves most, up or down. In, Ga and Zn count as bonded to O within 2.65, 2.35 and 2.5 Å, and to H within 2.45, 2.2 and 2.25, and H to O within 1.3.", "film's_making": "The film is modelled by 8 cubic, periodic and stoichiometric cells of 168 atoms, with no surface and no hydrogen of their own. A learned potential cooled each from a melt, at 10 K/ps from 1,900 to 700 K, in a swollen box that it then released, which left it less dense, with wider voids. r²SCAN relaxed the cells to zero pressure, though a cube keeps a shear stress of about 1 GPa, and aged them: it put a vacancy (neutral, and +2) or a proton at each O, or a hydride beside each metal atom, relaxed, undid that and relaxed again, and kept any form that was over 0.04 eV lower with no O–O or metal–metal bond. A wider search can still find lower ones. A sputtered or ALD film isn't made so, and its structure may differ.", "known_errors": "An initial-state shift can have the wrong sign beside a defect: in our first 450 or so defects, r²SCAN's hole added 0.4 to 1.0 eV at a hydroxyl, and took 0.3 to 1.0 eV from a metal with trapped electrons, 0.2 ± 0.1 from a hydride's metal and 0.1 ± 0.2 from an O beside a vacancy. Beside a charged defect that was alone, with no free carriers, the shifts would be roughly 0.2 eV higher for each positive charge and lower for each negative one, which can be 100% of them, and that isn't added. The few drawn atoms leave the zero of the shifts with a hole unsure by about 0.04 eV, or 8% of a shift of 0.5 eV. In five defects' cells, a cutoff of 600 eV or four k-points moved r²SCAN's shifts by at most 0.01 eV, or 2% of their mean size. Between gases, such shifts were within about 5% of those of PySCF with all electrons, though each metal had only two or three gases. No larger cell was tried, and no second code has repeated a film.", "lab_check": "Against hydroxyls' measured O 1s shifts in eight crystalline hydroxides and oxyhydroxides, r²SCAN's were 14% (0.16 eV) off on average, mostly too small, which passes our bar of 25%. LAK's and HSE06's were 12% off. In amorphous InGaZnO₄, ZnGa₂O₄ and ZnAl₂O₄, seven separations of O 1s from a metal's line, less the same in that metal's own oxide, were 92% (0.23 eV) off in r²SCAN, which misses that bar, though the sources themselves scatter by 0.1 to 0.3 eV. The shifts of metal–metal bonds in GaSe and InSe had the right sign and were 33% too small, but are too few for a test. No shift at a vacancy or a hydride was checked.", "series": "XPS shifts: pairs of H in oxygen vacancies in amorphous InGaZnO₄ of low density (4.75 g/cm³)", "cell": {"name": "cell 3, site 119", "atoms_with_no_defect": "In24 Ga24 Zn24 O96", "side_Å": 13.65, "film's_density_g/cm³": 4.75}, "charge": "+2", "hydrogen_is": "one H on metal and a hydroxyl", "metals_about_the_vacant_site_in_the_perfect_film": "InZn3", "atoms_within_4_Å_of_the_defect_or_described_below,_by_their_numbers_in_this_cell,_xyz_in_Å": "the vacant site: 0.33 0.12 0.17; H 167: 0.00 0.00 0.00; H 168: -0.68 -0.64 4.38; O 121: -1.20 -1.43 4.14; Zn 69: 0.23 1.22 -1.36; In 8: 0.89 -1.72 -0.14; Zn 55: -0.98 1.25 1.16; O 90: 2.08 1.45 -1.04; Zn 63: -0.68 -2.32 2.44; O 163: 0.19 1.16 2.65; In 16: -3.29 -1.17 4.35; O 85: -1.04 2.47 -0.53; O 144: -1.31 -2.35 0.63; O 118: 1.19 -1.80 2.09; O 129: 1.17 -1.19 -2.31; Zn 70: 1.74 -0.05 2.96; O 75: -2.80 0.78 0.74; O 84: 2.20 0.05 4.96; In 5: -0.58 -3.65 5.19; O 78: 2.99 -1.52 -0.34; Zn 59: 3.14 1.55 0.53; O 76: -0.30 1.01 -3.17; O 124: 1.41 -3.04 5.45; O 117: -2.06 -2.97 6.54; O 159: -3.80 0.21 5.70; In 17: 3.06 -0.26 -2.06; O 123: -0.96 -4.07 3.20; Zn 54: -0.32 -0.85 -3.58; O 138: 3.40 0.73 2.17; Ga 36: 0.63 2.76 3.48; O 106: -0.33 3.06 5.04; O 82: -3.86 -1.15 2.38; O 115: 0.45 -3.58 -1.17; In 11: -3.12 2.03 -0.91", "atoms": [{"line": "O 1s of atom 121", "is": "a hydroxyl's O", "neighbours_(and_how_many_O_each_metal_has)": "Zn at 1.99 Å (4 O), In at 2.12 Å (4 O), In at 2.54 Å (5 O); H at 0.968 Å", "from_the_defect_Å": 0.97, "in_the_perfect_film": "Zn at 1.91 Å (4 O), In at 2.02 Å (4 O), In at 2.18 Å (5 O)", "moved_from_there_Å": 0.25, "initial-state_shift_in_r²SCAN_eV": 1.5, "of_which_the_change_from_the_perfect_film_eV": 1.88, "shift_with_the_hole_eV": {"r²SCAN": 2.22, "LAK": 2.34, "HSE06": 2.28}}, {"line": "Zn 2p of atom 69", "is": "the nearest metal to an H on metal", "neighbours": "O at 1.89, 1.90 and 1.97 Å; H at 1.84 Å; nearest metal Zn at 2.80 Å", "from_the_defect_Å": 1.84, "in_the_perfect_film": "O at 1.90, 1.93, 1.96 and 2.00 Å; nearest metal Zn at 2.89 Å", "moved_from_there_Å": 0.12, "initial-state_shift_in_r²SCAN_eV": 0.37, "of_which_the_change_from_the_perfect_film_eV": 0.78, "shift_with_the_hole_eV": {"r²SCAN": 0.03, "LAK": 0.02, "HSE06": 0.02}}], "other_atoms_within_4_Å": {"columns": "the atom (and its neighbours), its distance from the defect in Å, its initial-state shift in r²SCAN, and the change in that from the perfect film, in eV", "rows": ["In 8 (5 O and 1 H, was 6 O) 1.94 0.67 0.39", "Zn 55 (3 O and 1 H, was 4 O) 1.97 1.00 0.79", "O 90 (In2Zn2) 2.51 0.07 0.29", "Zn 63 (4 O) 2.57 0.18 0.38", "O 163 (GaZn2) 2.65 0.29 0.52", "In 16 (4 O) 2.66 0.42 0.49", "O 85 (In2Zn2) 2.73 0.35 0.38", "O 144 (In2GaZn) 2.77 0.33 -0.01", "O 118 (In2Zn2) 2.84 0.55 0.45", "O 129 (In2Zn2) 2.86 -0.01 0.14", "Zn 70 (4 O) 2.87 0.20 0.22", "O 75 (InGaZn) 3.00 0.17 0.06", "O 84 (Ga2Zn) 3.02 0.17 0.15", "In 5 (5 O) 3.12 0.24 0.40", "O 78 (In2Ga, was In2GaZn) 3.16 -0.01 -0.14", "Zn 59 (3 O, was 4 O) 3.17 0.99 0.36", "O 76 (GaZn2) 3.34 -0.08 0.06", "O 124 (In3) 3.36 0.02 0.19", "O 117 (InGaZn) 3.46 0.34 0.27", "O 159 (In2Zn) 3.50 -0.10 0.18", "In 17 (5 O) 3.54 0.16 -0.01", "O 123 (In2Zn) 3.63 -0.20 0.40", "Zn 54 (4 O) 3.69 -0.12 0.02", "O 138 (Zn4) 3.71 0.33 0.31", "Ga 36 (4 O) 3.76 0.15 0.20", "O 106 (Ga2Zn) 3.78 0.47 0.15", "O 82 (In2Ga) 3.79 0.37 0.18", "O 115 (InGaZn) 3.80 0.37 -0.11", "In 11 (5 O) 3.83 0.23 0.07"]}, "initial-state_shifts_in_r²SCAN_of_the_cell's_94_O_other_than_a_hydroxyl's": {"mean_change_from_the_perfect_film_of_the_18_within_4_Å_eV": 0.19, "greatest_eV": {"here": 0.96, "at_the_same_sites_in_the_perfect_film": 0.85}, "number_over_+0.8_eV": {"here": 1, "at_the_same_sites_in_the_perfect_film": 1}}, "rough_addition_to_the_shifts_beside_the_defect_if_it_were_alone,_with_no_background_or_free_carriers,_as_a_point_charge_in_the_film's_calculated_static_permittivity_eV": 0.63, "mean_seconds_for_one_hole_on_16_vCPUs,_with_the_last_two_starting_from_r²SCAN's_orbitals": {"the start in PBEsol": 303, "r²SCAN": 474, "LAK": 551, "HSE06": 2476}, "run_times": ["r²SCAN ground state, with core levels and field gradients, in VASP, 2 runs (168 to 169 atoms): 928 to 1,274 s each on 16 vCPUs (AMD EPYC, Intel Xeon).", "single points with a core hole in r²SCAN, then LAK, then HSE06, in VASP, 2 runs (169 atoms): 3,188 to 4,425 s each on 16 vCPUs (AMD EPYC, Intel Xeon).", "LAK ground state, with core levels and field gradients, in VASP (169 atoms): 1,000 s on 16 vCPUs (AMD EPYC).", "HSE06 ground state, with core levels and field gradients, in VASP (169 atoms): 2,628 s on 16 vCPUs (AMD EPYC)."]}